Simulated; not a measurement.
{"formula": "Ru2TiSi", "space_group": "Fm-3m", "property": "surface energy and band edges", "of": {"face": "(1 1 0)", "termination": "Ru2TiSi, with Ru2TiSi at 2.11 Å beneath it as cut"}, "method": {"name": "r²SCAN on a slab, with HSE06 for the band edges that are marked so", "program": "dft", "known_error": "In our tests on ten faces, ionisation energies were on average 0.4 eV off in HSE06 and 0.8 in r²SCAN, and up to 1.1 and 1.7 too low (MgO), and seven faces' affinities 0.3 and 0.4 eV off on average, and up to 0.9 and 1.2; the surface energy is untested."}, "notes": ["The band edges given are the crystal's own.", "The surface stress is rough: in our test on one face of a metal, it went from 0.8 to 1.9 N/m with the mesh and the thickness.", "The cut breaks 15.9 Ru–Ru (2.98 Å), 15.9 Ru–Si (2.58 Å), 15.9 Ru–Ti (2.58 Å) and 15.9 Ti–Si (2.98 Å) bonds per nm², for the two new faces together.", "The slab is bare and stoichiometric. A learned potential (PET-OMat) chose its cut and starting positions, from which r²SCAN relaxed it, with its middle held. A reconstruction may have been missed.", "The remaining notes are on the crystal's structure and ground state.", "In an intermetallic compound, boride, carbide or silicide of a transition metal, the gap in r²SCAN can be too wide as well as too narrow."], "caution": "Some of these results are doubtful; see the notes after them.", "values": {"surface_energy_J_per_m2": 2.69, "ionisation_energy_eV": 3.98, "electron_affinity_eV": 3.88, "ionisation_energy_hse06_eV": 4.06, "electron_affinity_hse06_eV": 3.33, "work_function_eV": 4.36, "gap_at_face_eV": 0.0, "tensile_surface_stress_averaged_over_directions_N_per_m": 3.5, "outer_atoms_move_out_from_slab_middle_A": {"Ru": -0.1, "Ti": 0.05, "Si": -0.02}}, "structure": {"cell": {"a": 5.96}, "sites": [["Ru", "8c", 0.25, 0.25, 0.25], ["Ti", "4a", 0, 0, 0], ["Si", "4b", 0.5, 0.5, 0.5]], "relaxed_in": "r²SCAN", "starting_structure": "a calculated one from the Materials Cloud three-dimensional crystals database, as copied in the data set Massive Atomic Diversity", "slab": {"atoms": 40, "thickness_A": 21.1, "surface_cell": {"a": 4.21, "b": 5.96, "gamma": 90.0}}}, "ground_state": {"method": "r²SCAN", "program": "dft", "energy_above_hull_meV_per_atom": 0, "magnetic_order": "none"}, "notes_on_the_results": {"notes": ["The face has states of its own at the Fermi level. Moments or a larger reconstruction could open a gap and lower the energy.", "In the slab's middle the Fermi level lies 0.4 eV under the crystal's gap. In a thick crystal, charge would pass between the face and the inside and bend the bands, so the ionisation energy and the affinity may be too low by about as much.", "The band edges in HSE06 rest on its gap for the crystal, of 0.73 eV. In our tests on eight semiconductors of Ru or Ir, HSE06's gaps were 0.3 eV wider than measured on average, and r²SCAN's were the nearer in six.", "HSE06 was run on a mesh that is coarse for a slab with no gap, so its band edges are less sure."]}, "run_times": {"this_property": ["The learned potential PET-OMat, first guess at the structure, which DFT may not use (4 atoms): 10 s on 4 vCPUs (AMD EPYC).", "The learned potential PET-OMat, screening and relaxations of candidate slabs, 3 runs (at most 128 atoms): from 26 s (1 face) to 60 s (7 faces) on 16 vCPUs (AMD EPYC), summing to 1.9 min.", "r²SCAN relaxation in a fixed cell, 15 runs (cell with vacuum): from 13 s (20 atoms, 81 k-points, 3 steps) to 82 s (56 atoms, 49 k-points, 4 steps) on 16 vCPUs (AMD EPYC), summing to 9.0 min.", "r²SCAN single point, 14 runs: from 16 s (40 atoms, 15 k-points, cell with vacuum) to 1.7 min (56 atoms, 104 k-points, cell with vacuum) on 16 vCPUs (AMD EPYC), summing to 11 min.", "r²SCAN single point, 12 runs: from 8 s (4 atoms, 588 k-points) to 55 s (28 atoms, 49 k-points, cell with vacuum) on 4 vCPUs (AMD EPYC), summing to 6.2 min.", "HSE06 single point with band energies (4 atoms, 7×7×7 k-mesh, bands at 1 k-point): 8 s on 16 vCPUs (AMD EPYC).", "r²SCAN single point with band energies (4 atoms, 7×7×7 k-mesh, bands at 1 k-point): 5 s on 4 vCPUs (AMD EPYC).", "HSE06 single point, 5 runs (cell with vacuum): from 2.2 min (20 atoms, 25 k-points) to 44 min (40 atoms, 16 k-points) on 16 vCPUs (AMD EPYC), summing to 76 min.", "Together these used 27 vCPU-hours.", "These runs were for 5 cuts of its faces together."]}}